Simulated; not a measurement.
{"material": "amorphous Sn₇₅Zn₂₅ oxide", "family": "amorphous oxide semiconductors", "design": {"base": "Sn", "second": "Zn", "second_percent": 25, "third": null, "third_percent": 0, "fourth": null, "fourth_percent": 0}, "nominal_atomic_percent": {"O": 63.64, "Sn": 27.27, "Zn": 9.09}, "method": "One cell of this glass, which learned potentials quenched from the melt and DFT then relaxed. One cell's values scatter about the glass's. Springs kept the hot anions from pairing. So fast a quench leaves more disorder than a real glass has, and the composition may really crystallise or unmix. VASP then calculated the cells in r²SCAN+rVV10 at one k-point, without spin. A cell counts as relaxed if no force is over 0.15 eV/Å. A learned potential proposes how the ions follow a strain or a field, and directions in which it slides are pinned. That can leave one cell's modulus a fifth too high. The moduli are Voigt's averages, an upper bound. Neighbours are counted within 1.32 times the cation's usual distance to its three nearest anions, and their means are over the cations. The mean bond length averages each kind of bond's median. The formation energy is from the elements' crystals and molecules, whose runs had their own cutoff and k-meshes, with no correction. The electrons' responses are plain r²SCAN's. The spectrum is of independent electrons on a finer mesh, with the empty bands raised by HSE06's shift. Tauc's line is fitted where α is 30,000 to 200,000 per cm, and no gap is given where it ends well below the cells' lowest transitions. The index is at 633 nm, from ε∞ in a finite field, with that spectrum's dispersion.", "check_against_measurements": {"summary": "Against measurements on dense films and bulk glasses of oxides and oxynitrides, this method's mean error, and its root-mean-square error in a change, were: density 1% low and 5% (45 cases); Young's modulus 18% low and 21% (29 cases); index 1% high and 3% (34 cases); dielectric constant κ 3% low and 37% (76 cases); Tauc gap 13% low and 23% (31 cases, and 1 with no value). Over amorphous materials of all sorts, they were 1% high and 2% for 50 bond lengths, and 1% high and 13% for 53 coordination numbers. No formation energy or thermal conductivity was compared.", "properties": {"density": {"bar": "met", "least_change_taken_as_resolved": "12%"}, "Young's modulus": {"bar": "missed, with an error in a change of 21% (23% among films), against a bar of 11% and 64% for predicting no change", "least_change_taken_as_resolved": "26%"}, "refractive index": {"bar": "missed, with an error in a change of 4.1% among films, against a bar of 3.5% and 19% for predicting no change", "least_change_taken_as_resolved": "7%"}, "dielectric constant κ": {"bar": "missed, with an error in a change of 37% (45% among films), against a bar of 15% and 90% for predicting no change", "least_change_taken_as_resolved": "57%"}, "mean bond length": {"bar": "missed, with an error in a change of 2.7% among films, against a bar of 2% and 22% for predicting no change", "least_change_taken_as_resolved": "4%"}, "mean coordination number": {"bar": "missed, with an error in a change of 13% (15% among films), against a bar of 10% and 69% for predicting no change", "least_change_taken_as_resolved": "17%"}}}, "atoms_in_the_cell": {"O": 63, "Sn": 27, "Zn": 9}, "density_g_per_cm3": 6.378, "youngs_modulus_gpa": 124.114, "mean_coordination": 5.5, "mean_bond_length_angstrom": 2.061, "formation_energy_ev_per_atom": -1.691, "bulk_modulus_gpa": 116.07, "shear_modulus_gpa": 46.95, "failures": [], "structure_from_the_learned_potential": {"cubic_cell_side_angstrom": 10.796, "positions_angstrom": {"O": [[1.426, 2.063, 3.19], [4.911, 7.46, 6.749], [6.456, 5.667, 10.077], [8.19, 0.956, 0.5], [8.079, 8.44, 10.576], [5.501, 10.699, 10.126], [4.59, 7.431, 4.044], [6.534, 5.042, 7.439], [0.958, 7.139, 9.524], [2.017, 2.526, 7.106], [4.933, 2.901, 8.254], [10.729, 1.539, 0.003], [4.181, 0.571, 6.876], [2.168, 9.435, 6.501], [7.543, 5.337, 4.842], [6.124, 2.966, 0.322], [3.041, 7.67, 0.443], [7.399, 4.999, 1.997], [10.679, 9.352, 0.07], [4.715, 5.737, 2.015], [4.484, 9.026, 1.829], [7.188, 7.703, 7.921], [5.756, 9.901, 4.803], [2.643, 10.694, 0.894], [9.09, 2.91, 2.717], [3.769, 2.626, 5.011], [9.466, 8.369, 2.384], [0.53, 0.27, 8.412], [5.077, 0.795, 2.881], [2.579, 9.62, 9.182], [3.711, 4.794, 7.035], [1.63, 5.89, 1.474], [10.552, 10.508, 3.514], [1.654, 8.163, 3.071], [10.699, 8.314, 5.11], [7.478, 2.005, 8.327], [0.98, 4.066, 5.121], [1.905, 6.788, 6.363], [9.628, 6.452, 0.494], [6.266, 2.119, 5.584], [10.287, 5.794, 3.464], [6.815, 7.616, 2.355], [9.352, 2.499, 5.247], [1.314, 4.477, 9.308], [2.48, 5.736, 4.021], [3.514, 3.1, 2.163], [7.847, 10.275, 2.886], [2.967, 10.713, 4.064], [9.844, 5.357, 6.238], [5.459, 8.173, 9.813], [8.712, 3.572, 10.284], [8.851, 10.42, 8.848], [6.442, 10.318, 7.523], [10.586, 8.42, 7.804], [3.762, 4.537, 10.196], [0.617, 0.588, 5.97], [2.705, 1.434, 9.35], [7.878, 7.913, 5.328], [8.695, 10.532, 5.79], [4.978, 4.914, 4.738], [9.137, 6.16, 8.651], [10.046, 2.825, 8.093], [3.371, 6.807, 8.752]], "Sn": [[7.862, 2.908, 1.221], [10.033, 10.194, 7.172], [2.328, 5.939, 10.343], [1.171, 0.124, 10.323], [3.101, 1.121, 2.379], [6.952, 9.475, 9.208], [4.754, 0.829, 4.983], [5.242, 3.672, 6.341], [0.48, 6.149, 5.132], [2.326, 0.516, 7.466], [9.115, 1.633, 9.552], [0.078, 7.053, 2.034], [2.514, 3.68, 3.842], [6.192, 5.981, 3.465], [3.347, 7.193, 2.397], [7.549, 6.589, 0.707], [8.143, 6.293, 6.712], [5.999, 9.616, 2.867], [4.044, 9.358, 10.65], [1.918, 8.038, 7.975], [1.322, 9.706, 4.546], [0.172, 2.706, 6.362], [9.009, 9.18, 4.192], [2.948, 3.391, 8.71], [3.758, 6.327, 5.615], [5.437, 6.592, 8.533], [9.872, 7.792, 9.663]], "Zn": [[6.756, 3.714, 9.294], [9.1, 10.077, 1.188], [8.953, 4.254, 4.124], [6.327, 8.822, 6.289], [10.142, 4.557, 9.108], [10.275, 1.608, 3.454], [7.911, 1.54, 6.395], [5.534, 1.049, 8.425], [4.768, 4.086, 1.005]]}}, "structure_relaxed_by_dft": {"cubic_cell_side_angstrom": 10.773, "positions_angstrom": {"O": [[1.4, 2.054, 3.168], [4.91, 7.43, 6.74], [6.45, 5.66, 10.07], [8.167, 0.944, 0.487], [8.066, 8.437, 10.571], [5.493, 10.687, 10.124], [4.568, 7.426, 4.054], [6.522, 5.021, 7.43], [0.953, 7.118, 9.503], [2.012, 2.516, 7.084], [4.926, 2.894, 8.233], [10.71, 1.535, 0.011], [4.17, 0.574, 6.849], [2.172, 9.41, 6.478], [7.533, 5.33, 4.848], [6.102, 2.951, 0.32], [3.027, 7.655, 0.452], [7.38, 4.99, 2.009], [10.673, 9.329, 0.063], [4.712, 5.739, 2.018], [4.48, 9.015, 1.828], [7.179, 7.687, 7.92], [5.749, 9.888, 4.774], [2.639, 10.674, 0.891], [9.063, 2.892, 2.713], [3.752, 2.628, 4.975], [9.438, 8.321, 2.373], [0.53, 0.258, 8.386], [5.072, 0.817, 2.855], [2.584, 9.598, 9.156], [3.686, 4.772, 7.015], [1.63, 5.852, 1.475], [10.531, 10.468, 3.493], [1.651, 8.147, 3.069], [10.671, 8.286, 5.101], [7.466, 2.002, 8.306], [0.97, 4.058, 5.109], [1.894, 6.766, 6.359], [9.608, 6.419, 0.485], [6.255, 2.118, 5.547], [10.264, 5.766, 3.456], [6.803, 7.617, 2.36], [9.32, 2.482, 5.24], [1.311, 4.462, 9.291], [2.466, 5.725, 4.012], [3.493, 3.107, 2.132], [7.85, 10.279, 2.866], [2.962, 10.696, 4.044], [9.824, 5.335, 6.232], [5.452, 8.161, 9.808], [8.7, 3.566, 10.283], [8.836, 10.391, 8.823], [6.414, 10.293, 7.509], [10.554, 8.395, 7.777], [3.773, 4.539, 10.156], [0.61, 0.582, 5.94], [2.703, 1.432, 9.332], [7.859, 7.893, 5.317], [8.665, 10.503, 5.763], [4.981, 4.908, 4.733], [9.118, 6.146, 8.633], [10.041, 2.815, 8.091], [3.368, 6.798, 8.736]], "Sn": [[7.832, 2.887, 1.225], [10.003, 10.167, 7.142], [2.325, 5.924, 10.326], [1.173, 0.127, 10.295], [3.089, 1.133, 2.368], [6.942, 9.463, 9.191], [4.741, 0.832, 4.96], [5.239, 3.663, 6.325], [0.472, 6.138, 5.124], [2.322, 0.513, 7.443], [9.098, 1.633, 9.532], [0.082, 7.018, 2.024], [2.485, 3.676, 3.809], [6.188, 5.983, 3.473], [3.347, 7.188, 2.403], [7.54, 6.583, 0.721], [8.126, 6.277, 6.708], [6.0, 9.639, 2.835], [4.034, 9.341, 10.632], [1.913, 8.02, 7.958], [1.32, 9.684, 4.531], [0.165, 2.701, 6.349], [8.984, 9.151, 4.17], [2.945, 3.388, 8.68], [3.744, 6.305, 5.609], [5.428, 6.579, 8.533], [9.848, 7.778, 9.639]], "Zn": [[6.741, 3.711, 9.265], [9.098, 10.052, 1.176], [8.935, 4.233, 4.122], [6.296, 8.802, 6.267], [10.118, 4.548, 9.122], [10.231, 1.589, 3.471], [7.88, 1.523, 6.386], [5.511, 1.046, 8.42], [4.769, 4.095, 0.996]]}}, "run_times": ["melt and quench on the learned potential PET-MAD-S 1.6 (with VASP's single points, to correct its pressure), 6 runs (99 atoms): 2,911 to 4,680 s each on 16 vCPUs (AMD EPYC, Intel Xeon).", "r²SCAN+rVV10 relaxation in VASP, 6 runs (99 atoms): 641 to 1,734 s each on 16 vCPUs (AMD EPYC, Intel Xeon).", "r²SCAN response to a field in VASP, 4 runs (99 atoms): 1,581 to 4,136 s each on 16 vCPUs (AMD EPYC, Intel Xeon).", "r²SCAN+rVV10 force constants in VASP, 4 runs (99 atoms): 1,201 to 2,358 s each on 16 vCPUs (AMD EPYC, Intel Xeon).", "r²SCAN+rVV10 elastic constants in VASP, 6 runs (99 atoms): 2,247 to 3,896 s each on 16 vCPUs (AMD EPYC, Intel Xeon).", "HSE06 levels in VASP, 4 runs (99 atoms): 202 to 400 s each on 16 vCPUs (AMD EPYC, Intel Xeon).", "r²SCAN optical spectrum in VASP, 4 runs (99 atoms): 1,683 to 2,814 s each on 16 vCPUs (AMD EPYC).", "r²SCAN response to a field in VASP (again, by damped steps, as the Born charges had missed their sum rule) (99 atoms): 7,415 s on 16 vCPUs (AMD EPYC)."]}